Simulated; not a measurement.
{"formula": "Ba3LaY2Te6", "space_group": "C2/m", "property": "plasma frequency and Fermi velocity", "method": {"name": "r²SCAN+rVV10", "program": "The DFT code and BoltzTraP2 26.3.1", "known_error": "In our tests on 28 metals, its plasma frequencies missed the measured ones by 13% in the median and were mostly too high, most of all in the magnets Fe and FeSn, at 1.7 and 2.6 times the measured."}, "notes": ["BoltzTraP2 interpolated the bands from 1106 irreducible k-points. The sums over the Fermi surface are at 300 K, without spin–orbit coupling. The plasma frequency is Drude's, unscreened. All electrons are taken to have one mean free path λ, which isn't calculated. Correlations that make electrons heavier are left out."], "values": {"plasma_frequency_eV": 3.51, "rms_fermi_velocity_1e5_m_per_s": 5.97, "resistivity_times_mean_free_path_1e-16_ohm_m2": 24.8, "lowest_plasma_frequency_eV": 3.25, "highest_plasma_frequency_eV": 3.63, "resistivity_times_mean_free_path_along_best_axis_1e-16_ohm_m2": 23.0, "resistivity_times_mean_free_path_along_worst_axis_1e-16_ohm_m2": 28.3}, "structure": {"cell": {"a": 7.968, "b": 13.794, "c": 8.242, "beta": 108.83}, "sites": [["Ba", "2a", 0, 0, 0], ["Ba", "4g", 0, 0.3376, 0], ["La", "2d", 0, 0.5, 0.5], ["Y", "4h", 0, 0.1679, 0.5], ["Te", "4i", 0.2286, 0, 0.7181], ["Te", "8j", 0.2462, 0.3282, 0.7224]], "relaxed_in": "r²SCAN+rVV10", "starting_structure": "a calculated one from the Alexandria database"}, "ground_state": {"method": "r²SCAN+rVV10", "program": "dft", "energy_above_hull_meV_per_atom": 30, "magnetic_order": "none"}, "notes_on_the_results": {"notes": ["The plasma frequency is 3.63 eV at 4° from a, 3.62 along b and 3.25 at 4° from the normal to the ab plane, with a root mean square of 3.51. On their own k-mesh, these sums have 0.47 states per eV and atom at the Fermi level.", "The resistivity times λ is 23.0 × 10⁻¹⁶ Ω m² along b, 23.6 along a and 28.3 normal to the ab plane, with a harmonic mean of 24.8."]}, "run_times": {"this_property": ["r²SCAN+rVV10 single point with band energies, 7 runs (12 atoms, 5×5×5 k-mesh): from 16 s (bands at 60 k-points) to 76 s (bands at 1,106 k-points) on 16 vCPUs (AMD EPYC), summing to 3.9 min.", "BoltzTraP2, band interpolation and Boltzmann transport, 4 runs (12 atoms, 6 bands): from 3 s (60 irreducible k-points) to 5 s (1,106 irreducible k-points) on 4 vCPUs (Intel Xeon), summing to 15 s.", "Together these used 64 vCPU-minutes."]}}